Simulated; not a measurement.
{"material": "amorphous Ga₀.₈Mg₀.₂O₁.₄ on Si", "family": "amorphous insulators on silicon, germanium and other cubic channels", "design": {"channel": "Si", "host": "Ga", "guest": "Mg", "share": 0.2, "nitrogen": 0}, "what": "one periodic stack of amorphous Ga₀.₈Mg₀.₂O₁.₄ and Si(001), with two interfaces", "formula": "Ga44Mg11O93Si88", "method": "A stack is periodic, with two abrupt interfaces on Si(001), and has no native oxide, interlayer, hydrogen or fixed charge. The insulator has just enough extra anions to take the electrons of the faces' cut bonds. The insulator was melted and quenched between the faces by the learned potential PET-MAD, with every mass set to 25 u, under restraints that keep the channel whole, its back bonds free of anions, the anions apart and the film unpolarised. Then r²SCAN relaxed it for up to about eight steps at one k-point, with the channel's inner planes held, and lined up the two sides by the potentials at their atoms. The insulator's edges are medians over 6 cells of the glass alone, which PET-MAD quenched and r²SCAN relaxed. They are from PBE0 with 1/ε∞ of exact exchange, in one snapshot of PET-MAD's zero-point and 300 K vibrations. The channel's edges are HSE06's at r²SCAN's lattice, with the valence edge raised as spin–orbit coupling raises r²SCAN's. The code is our DFT code, but for the channel's lattice and spin–orbit shift and the glass's ε∞, which are VASP's.", "check_against_measurements": {"summary": "This method failed its check, against internal photoemission from one group on 12 channels and photoemission from seven groups on silicon. Between channels, a change in the insulator's conduction edge over the channel's valence edge was 0.68 eV off (root mean square), where 0.5 was allowed and predicting no change gives 0.70. A change of insulator was 0.69 eV off for electrons, against 0.64, and 0.87 for holes, against 0.92. Without silica, both were about twice as far off as predicting no change. Against internal photoemission, the conduction edges of insulators other than silica lay 0.5 eV too low on silicon, on average, and 0.5 eV too high on germanium. Barriers for holes were 0.7 eV too high on average, and Al₂O₃'s and HfO₂'s on silicon 0.9 to 2.3 eV too high. Nine of the alloy channels weren't compared, SiGe among them. The channel's gap, which the barrier for electrons subtracts, is unchecked, as are the density, the permittivity and the bonds.", "properties": {}}, "caveats": ["The potential feels no long-range field, and it sets where the ions near the interface end up, and so the interface's dipole. Melting eight pairs again in r²SCAN moved their mean barriers by up to 0.7 eV, and the standard errors leave that out.", "A stack has a gap if r²SCAN gives it over 0.3 eV at its one k-point. The others are averaged in, and the mean is unsound if they are the majority.", "By our own rule, a cell is partly crystallised if its cations' strongest Bragg peak is over half a perfect crystal's. Glassy ones have 0.15 to 0.4 of it, and some lie between.", "The hybrid's gaps of these glasses can miss those of real films by about 2 eV either way. Silica's is 9.9 eV against a measured 8.9 (Afanas'ev and Stesmans, 2000)."], "this_stack": {"electron_barrier_ev": null, "hole_barrier_ev": null, "r2scan_gap_at_one_k_point_ev": 0.032}, "mean_of_all_stacks": {"electron_barrier_ev": null, "hole_barrier_ev": null, "percent_with_a_gap": 10.0}, "partly_crystallised": false, "strongest_bragg_peak_of_the_cations": 0.212, "mean_atom_of_the_channel_faces": {"bonds_to_insulator_anions": 2.0, "bonds_to_insulator_cations": 0.0, "bonds_along_the_face": 0.0, "share_with_under_four_bonds": 0.0}, "largest_force_left_ev_angstrom": 0.126, "quench_ps": 13.8, "structure_from_learned_potential": {"lattice_angstrom": [[10.88, 0.0, 0.0], [0.0, 10.88, 0.0], [0.0, 0.0, 31.621]], "sites_fractional": [["Si", 0.0382, 0.0109, 0.4352], ["Si", 0.2182, 0.2419, 0.4358], ["Si", 0.9825, 0.4797, 0.4342], ["Si", 0.2758, 0.7755, 0.4321], ["Si", 0.4801, 0.9835, 0.4304], ["Si", 0.795, 0.2573, 0.4294], ["Si", 0.5293, 0.5092, 0.4275], ["Si", 0.728, 0.724, 0.4348], ["Si", 0.1209, 0.3771, 0.3882], ["Si", 0.3709, 0.1329, 0.3912], ["Si", 0.1381, 0.8786, 0.3866], ["Si", 0.3802, 0.6251, 0.3893], ["Si", 0.6406, 0.367, 0.3874], ["Si", 0.8937, 0.1147, 0.3873], ["Si", 0.6265, 0.8729, 0.39], ["Si", 0.8777, 0.6267, 0.3906], ["Si", 0.0032, 0.2498, 0.3435], ["Si", 0.2545, 0.0079, 0.344], ["Si", 0.0027, 0.7528, 0.3462], ["Si", 0.2516, 0.5017, 0.3461], ["Si", 0.5014, 0.2507, 0.346], ["Si", 0.7525, 0.9986, 0.3462], ["Si", 0.5018, 0.7503, 0.3448], ["Si", 0.7554, 0.502, 0.3446], ["Si", 0.125, 0.125, 0.3011], ["Si", 0.375, 0.375, 0.3011], ["Si", 0.125, 0.625, 0.3011], ["Si", 0.375, 0.875, 0.3011], ["Si", 0.625, 0.125, 0.3011], ["Si", 0.875, 0.375, 0.3011], ["Si", 0.625, 0.625, 0.3011], ["Si", 0.875, 0.875, 0.3011], ["Si", 0.0, 0.0, 0.258], ["Si", 0.25, 0.25, 0.258], ["Si", 0.0, 0.5, 0.258], ["Si", 0.25, 0.75, 0.258], ["Si", 0.5, 0.0, 0.258], ["Si", 0.75, 0.25, 0.258], ["Si", 0.5, 0.5, 0.258], ["Si", 0.75, 0.75, 0.258], ["Si", 0.125, 0.375, 0.215], ["Si", 0.375, 0.125, 0.215], ["Si", 0.125, 0.875, 0.215], ["Si", 0.375, 0.625, 0.215], ["Si", 0.625, 0.375, 0.215], ["Si", 0.875, 0.125, 0.215], ["Si", 0.625, 0.875, 0.215], ["Si", 0.875, 0.625, 0.215], ["Si", 0.0, 0.25, 0.172], ["Si", 0.25, 0.0, 0.172], ["Si", 0.0, 0.75, 0.172], ["Si", 0.25, 0.5, 0.172], ["Si", 0.5, 0.25, 0.172], ["Si", 0.75, 0.0, 0.172], ["Si", 0.5, 0.75, 0.172], ["Si", 0.75, 0.5, 0.172], ["Si", 0.125, 0.125, 0.129], ["Si", 0.375, 0.375, 0.129], ["Si", 0.125, 0.625, 0.129], ["Si", 0.375, 0.875, 0.129], ["Si", 0.625, 0.125, 0.129], ["Si", 0.875, 0.375, 0.129], ["Si", 0.625, 0.625, 0.129], ["Si", 0.875, 0.875, 0.129], ["Si", 0.0015, 0.9987, 0.0881], ["Si", 0.2481, 0.2503, 0.0859], ["Si", 0.9999, 0.4995, 0.0853], ["Si", 0.2539, 0.7461, 0.0842], ["Si", 0.4998, 0.9983, 0.0836], ["Si", 0.7454, 0.2514, 0.0855], ["Si", 0.4968, 0.5013, 0.0844], ["Si", 0.7449, 0.7532, 0.0868], ["Si", 0.1196, 0.3698, 0.0415], ["Si", 0.3708, 0.1244, 0.042], ["Si", 0.126, 0.875, 0.0449], ["Si", 0.3739, 0.6224, 0.0369], ["Si", 0.6177, 0.3722, 0.0411], ["Si", 0.8687, 0.1161, 0.0468], ["Si", 0.6219, 0.8689, 0.0393], ["Si", 0.8698, 0.6276, 0.0458], ["Si", 0.0105, 0.213, 0.0041], ["Si", 0.229, 0.0135, 0.9995], ["Si", 0.9768, 0.7732, 0.0053], ["Si", 0.2586, 0.4745, 0.9965], ["Si", 0.4694, 0.2667, 0.9974], ["Si", 0.7706, 0.9781, 0.9998], ["Si", 0.5288, 0.7194, 0.9922], ["Si", 0.7364, 0.5141, 0.0027], ["O", 0.3036, 0.9098, 0.7663], ["Ga", 0.6974, 0.0043, 0.6785], ["Ga", 0.0406, 0.7311, 0.7876], ["O", 0.2395, 0.7259, 0.8964], ["Ga", 0.3879, 0.8967, 0.7134], ["Ga", 0.119, 0.6404, 0.9236], ["Ga", 0.4022, 0.3368, 0.5052], ["O", 0.9261, 0.2705, 0.7307], ["O", 0.8895, 0.6734, 0.8039], ["O", 0.0411, 0.5066, 0.5773], ["O", 0.0448, 0.0705, 0.8874], ["O", 0.6393, 0.7525, 0.86], ["Ga", 0.2927, 0.9113, 0.5898], ["O", 0.9856, 0.4413, 0.7993], ["O", 0.779, 0.1682, 0.4699], ["O", 0.6264, 0.6155, 0.4446], ["Ga", 0.0612, 0.3537, 0.7561], ["Ga", 0.1197, 0.6616, 0.5797], ["Ga", 0.6374, 0.4118, 0.7312], ["O", 0.5536, 0.6646, 0.7623], ["O", 0.8991, 0.1069, 0.8078], ["Ga", 0.6827, 0.9268, 0.8575], ["Ga", 0.2126, 0.0729, 0.9037], ["Ga", 0.6493, 0.1336, 0.5012], ["O", 0.0647, 0.072, 0.7291], ["O", 0.8233, 0.5854, 0.7202], ["Ga", 0.419, 0.653, 0.5648], ["Ga", 0.9351, 0.5538, 0.6774], ["Ga", 0.6416, 0.1467, 0.9242], ["Mg", 0.6712, 0.6955, 0.7086], ["O", 0.441, 0.8327, 0.5776], ["O", 0.0362, 0.5324, 0.4786], ["O", 0.7283, 0.5593, 0.8927], ["O", 0.8449, 0.8884, 0.8624], ["O", 0.621, 0.0688, 0.5554], ["O", 0.8485, 0.6315, 0.6328], ["Ga", 0.2542, 0.151, 0.5646], ["O", 0.5621, 0.6372, 0.5357], ["O", 0.0849, 0.636, 0.6598], ["O", 0.1956, 0.3075, 0.5683], ["O", 0.9951, 0.6176, 0.8838], ["O", 0.3746, 0.2725, 0.8607], ["Ga", 0.8477, 0.5289, 0.7754], ["Ga", 0.9646, 0.9951, 0.8427], ["O", 0.5839, 0.5339, 0.686], ["O", 0.2291, 0.4044, 0.6488], ["O", 0.4806, 0.4279, 0.4661], ["O", 0.1997, 0.4628, 0.8621], ["O", 0.3996, 0.1865, 0.5361], ["Ga", 0.4427, 0.6325, 0.6692], ["O", 0.8155, 0.4511, 0.9666], ["O", 0.4357, 0.5691, 0.6179], ["O", 0.4676, 0.3835, 0.7407], ["Ga", 0.8248, 0.794, 0.6293], ["Ga", 0.5375, 0.2173, 0.5713], ["Ga", 0.0235, 0.2332, 0.9105], ["O", 0.3667, 0.3723, 0.9805], ["Mg", 0.028, 0.7186, 0.4858], ["Mg", 0.0855, 0.35, 0.6163], ["O", 0.5001, 0.7561, 0.9421], ["O", 0.7405, 0.0676, 0.734], ["O", 0.1881, 0.6955, 0.8122], ["Mg", 0.3338, 0.4197, 0.599], ["O", 0.5817, 0.0413, 0.8802], ["Ga", 0.1926, 0.5211, 0.6855], ["Ga", 0.7206, 0.703, 0.5317], ["Ga", 0.1751, 0.1035, 0.6805], ["O", 0.1934, 0.2357, 0.9172], ["Ga", 0.0344, 0.9392, 0.5359], ["O", 0.4491, 0.4291, 0.5517], ["O", 0.8819, 0.3721, 0.4451], ["O", 0.5376, 0.0511, 0.4707], ["O", 0.5065, 0.1994, 0.9541], ["Ga", 0.5463, 0.7609, 0.8095], ["O", 0.0644, 0.4845, 0.7204], ["O", 0.2612, 0.5905, 0.5561], ["O", 0.3826, 0.8765, 0.4458], ["O", 0.0827, 0.907, 0.8085], ["O", 0.7401, 0.8399, 0.6778], ["O", 0.8303, 0.1116, 0.657], ["O", 0.6308, 0.6098, 0.9829], ["Ga", 0.0309, 0.4775, 0.8546], ["O", 0.488, 0.2798, 0.6242], ["O", 0.3192, 0.1708, 0.6992], ["O", 0.204, 0.5076, 0.9496], ["O", 0.0054, 0.9289, 0.4775], ["O", 0.2712, 0.9748, 0.9503], ["O", 0.5858, 0.0174, 0.6346], ["O", 0.6213, 0.2909, 0.5263], ["Ga", 0.598, 0.4058, 0.6428], ["O", 0.7232, 0.8151, 0.5802], ["Ga", 0.139, 0.9321, 0.7485], ["O", 0.7207, 0.0341, 0.9566], ["O", 0.403, 0.7691, 0.8397], ["O", 0.6917, 0.424, 0.5976], ["Ga", 0.311, 0.6169, 0.8552], ["O", 0.3068, 0.9851, 0.8642], ["O", 0.0509, 0.7174, 0.9669], ["O", 0.784, 0.7637, 0.4815], ["O", 0.1188, 0.1128, 0.9928], ["O", 0.7793, 0.5459, 0.5353], ["O", 0.3691, 0.5163, 0.8084], ["O", 0.7116, 0.2704, 0.8975], ["Ga", 0.624, 0.4648, 0.5432], ["Mg", 0.859, 0.5014, 0.5891], ["Ga", 0.7897, 0.4076, 0.9114], ["Ga", 0.4257, 0.5473, 0.7567], ["O", 0.3259, 0.5957, 0.7114], ["Ga", 0.9019, 0.1125, 0.752], ["O", 0.4834, 0.7826, 0.6873], ["O", 0.2249, 0.9294, 0.6872], ["O", 0.9342, 0.0393, 0.5657], ["O", 0.5126, 0.0151, 0.712], ["O", 0.8751, 0.8737, 0.9888], ["Ga", 0.1065, 0.8053, 0.6657], ["O", 0.9267, 0.3971, 0.6474], ["O", 0.1986, 0.7317, 0.4714], ["O", 0.4737, 0.1525, 0.7853], ["Ga", 0.8502, 0.2727, 0.6763], ["O", 0.1955, 0.9946, 0.5489], ["O", 0.9428, 0.2378, 0.96], ["O", 0.3205, 0.0661, 0.6141], ["O", 0.4312, 0.5424, 0.8925], ["Mg", 0.1397, 0.4463, 0.5243], ["Mg", 0.4442, 0.1161, 0.8467], ["Mg", 0.3186, 0.3784, 0.9121], ["O", 0.2462, 0.3229, 0.4797], ["Ga", 0.5735, 0.6269, 0.9007], ["Ga", 0.9543, 0.0516, 0.6211], ["Mg", 0.448, 0.1214, 0.6557], ["O", 0.1264, 0.1276, 0.4505], ["O", 0.6111, 0.9205, 0.801], ["Mg", 0.3627, 0.8471, 0.9125], ["O", 0.0756, 0.1624, 0.6393], ["O", 0.2018, 0.7868, 0.6142], ["O", 0.713, 0.4326, 0.7803], ["Mg", 0.8342, 0.6953, 0.8657], ["O", 0.0622, 0.7894, 0.7315], ["O", 0.0249, 0.7685, 0.5464], ["O", 0.9461, 0.3638, 0.8856], ["Ga", 0.5907, 0.0482, 0.7627], ["Ga", 0.2579, 0.8552, 0.8237], ["O", 0.223, 0.3037, 0.7746], ["Ga", 0.3724, 0.2407, 0.7482], ["O", 0.9703, 0.887, 0.6416], ["Ga", 0.5897, 0.9255, 0.5855], ["Ga", 0.2964, 0.3694, 0.8243], ["O", 0.6851, 0.3144, 0.6862]]}, "structure_after_r2scan": {"lattice_angstrom": [[10.88, 0.0, 0.0], [0.0, 10.88, 0.0], [0.0, 0.0, 31.621]], "sites_fractional": [["Si", 0.0383, 0.0129, 0.433], ["Si", 0.2234, 0.2385, 0.4328], ["Si", 0.9825, 0.484, 0.4331], ["Si", 0.2795, 0.7749, 0.4311], ["Si", 0.4806, 0.9855, 0.4293], ["Si", 0.7938, 0.2619, 0.4299], ["Si", 0.5296, 0.5149, 0.4281], ["Si", 0.7247, 0.7346, 0.4331], ["Si", 0.1223, 0.3784, 0.3881], ["Si", 0.3726, 0.1325, 0.3895], ["Si", 0.1379, 0.8771, 0.3861], ["Si", 0.3802, 0.6245, 0.3885], ["Si", 0.6382, 0.3684, 0.3885], ["Si", 0.8912, 0.1173, 0.3876], ["Si", 0.6257, 0.8781, 0.388], ["Si", 0.877, 0.6314, 0.3909], ["Si", 0.0034, 0.2506, 0.3438], ["Si", 0.2543, 0.0069, 0.3436], ["Si", 0.0027, 0.7528, 0.3457], ["Si", 0.2517, 0.5018, 0.3455], ["Si", 0.5026, 0.2519, 0.3456], ["Si", 0.7536, 0.0011, 0.3453], ["Si", 0.5017, 0.7509, 0.3444], ["Si", 0.7546, 0.5025, 0.3453], ["Si", 0.125, 0.125, 0.3011], ["Si", 0.375, 0.375, 0.3011], ["Si", 0.125, 0.625, 0.3011], ["Si", 0.375, 0.875, 0.3011], ["Si", 0.625, 0.125, 0.3011], ["Si", 0.875, 0.375, 0.3011], ["Si", 0.625, 0.625, 0.3011], ["Si", 0.875, 0.875, 0.3011], ["Si", 0.0, 0.0, 0.258], ["Si", 0.25, 0.25, 0.258], ["Si", 0.0, 0.5, 0.258], ["Si", 0.25, 0.75, 0.258], ["Si", 0.5, 0.0, 0.258], ["Si", 0.75, 0.25, 0.258], ["Si", 0.5, 0.5, 0.258], ["Si", 0.75, 0.75, 0.258], ["Si", 0.125, 0.375, 0.215], ["Si", 0.375, 0.125, 0.215], ["Si", 0.125, 0.875, 0.215], ["Si", 0.375, 0.625, 0.215], ["Si", 0.625, 0.375, 0.215], ["Si", 0.875, 0.125, 0.215], ["Si", 0.625, 0.875, 0.215], ["Si", 0.875, 0.625, 0.215], ["Si", 0.0, 0.25, 0.172], ["Si", 0.25, 0.0, 0.172], ["Si", 0.0, 0.75, 0.172], ["Si", 0.25, 0.5, 0.172], ["Si", 0.5, 0.25, 0.172], ["Si", 0.75, 0.0, 0.172], ["Si", 0.5, 0.75, 0.172], ["Si", 0.75, 0.5, 0.172], ["Si", 0.125, 0.125, 0.129], ["Si", 0.375, 0.375, 0.129], ["Si", 0.125, 0.625, 0.129], ["Si", 0.375, 0.875, 0.129], ["Si", 0.625, 0.125, 0.129], ["Si", 0.875, 0.375, 0.129], ["Si", 0.625, 0.625, 0.129], ["Si", 0.875, 0.875, 0.129], ["Si", 0.9997, 0.0008, 0.088], ["Si", 0.2464, 0.2516, 0.0858], ["Si", 0.9981, 0.5013, 0.0852], ["Si", 0.2519, 0.7481, 0.0844], ["Si", 0.4981, 0.9998, 0.0836], ["Si", 0.7438, 0.253, 0.0854], ["Si", 0.4961, 0.5018, 0.0841], ["Si", 0.7441, 0.754, 0.0864], ["Si", 0.117, 0.3711, 0.0412], ["Si", 0.3683, 0.1258, 0.0415], ["Si", 0.1231, 0.8761, 0.0448], ["Si", 0.3712, 0.6243, 0.0368], ["Si", 0.6165, 0.3736, 0.0399], ["Si", 0.8659, 0.1182, 0.0464], ["Si", 0.6198, 0.8714, 0.0389], ["Si", 0.8687, 0.6293, 0.0448], ["Si", 0.007, 0.216, 0.0039], ["Si", 0.2231, 0.0171, 0.9999], ["Si", 0.9729, 0.7778, 0.0047], ["Si", 0.2554, 0.4772, 0.997], ["Si", 0.465, 0.2695, 0.9971], ["Si", 0.7673, 0.9811, 0.9995], ["Si", 0.5252, 0.7217, 0.9926], ["Si", 0.7335, 0.518, 0.0018], ["O", 0.2902, 0.9238, 0.7663], ["Ga", 0.6759, 0.0139, 0.6777], ["Ga", 0.0303, 0.7441, 0.7883], ["O", 0.2322, 0.7305, 0.8962], ["Ga", 0.3737, 0.9061, 0.7138], ["Ga", 0.1128, 0.6429, 0.9238], ["Ga", 0.4094, 0.3343, 0.5045], ["O", 0.9101, 0.2775, 0.7307], ["O", 0.8791, 0.685, 0.8036], ["O", 0.0201, 0.5207, 0.5764], ["O", 0.0363, 0.0799, 0.8862], ["O", 0.6304, 0.7594, 0.8601], ["Ga", 0.2694, 0.9274, 0.5924], ["O", 0.975, 0.4535, 0.7981], ["O", 0.7745, 0.1786, 0.4717], ["O", 0.6256, 0.6245, 0.4419], ["Ga", 0.0473, 0.3597, 0.7558], ["Ga", 0.0999, 0.6741, 0.5814], ["Ga", 0.6237, 0.4205, 0.731], ["O", 0.5413, 0.6696, 0.762], ["O", 0.8807, 0.1074, 0.8067], ["Ga", 0.6738, 0.9326, 0.8571], ["Ga", 0.2024, 0.0767, 0.9048], ["Ga", 0.6425, 0.1379, 0.5011], ["O", 0.0466, 0.0792, 0.7263], ["O", 0.8108, 0.5997, 0.7191], ["Ga", 0.3968, 0.677, 0.5644], ["Ga", 0.9164, 0.5615, 0.6753], ["Ga", 0.6363, 0.1505, 0.9245], ["Mg", 0.6554, 0.7055, 0.7084], ["O", 0.4182, 0.8537, 0.5773], ["O", 0.034, 0.5405, 0.4776], ["O", 0.7191, 0.5635, 0.8908], ["O", 0.836, 0.8944, 0.8626], ["O", 0.6165, 0.0796, 0.556], ["O", 0.8289, 0.6402, 0.6308], ["Ga", 0.2347, 0.1669, 0.5656], ["O", 0.5376, 0.6576, 0.5345], ["O", 0.0661, 0.6459, 0.6595], ["O", 0.174, 0.3223, 0.5661], ["O", 0.9878, 0.6244, 0.8834], ["O", 0.3677, 0.2818, 0.8604], ["Ga", 0.8376, 0.5425, 0.7742], ["Ga", 0.953, 0.0032, 0.8429], ["O", 0.5696, 0.542, 0.6838], ["O", 0.2113, 0.4203, 0.6455], ["O", 0.4875, 0.4535, 0.472], ["O", 0.1892, 0.4705, 0.8624], ["O", 0.3859, 0.1892, 0.5418], ["Ga", 0.4284, 0.6415, 0.6689], ["O", 0.8135, 0.4613, 0.9645], ["O", 0.4158, 0.591, 0.6161], ["O", 0.4552, 0.3907, 0.7405], ["Ga", 0.8056, 0.803, 0.628], ["Ga", 0.5288, 0.2245, 0.5728], ["Ga", 0.0169, 0.2418, 0.9105], ["O", 0.363, 0.3762, 0.9797], ["Mg", 0.036, 0.7288, 0.484], ["Mg", 0.0657, 0.3625, 0.6151], ["O", 0.4934, 0.7596, 0.9423], ["O", 0.7262, 0.0746, 0.7328], ["O", 0.1788, 0.7071, 0.8115], ["Mg", 0.3139, 0.4436, 0.5964], ["O", 0.5747, 0.0487, 0.8795], ["Ga", 0.1761, 0.5306, 0.6848], ["Ga", 0.698, 0.7182, 0.5289], ["Ga", 0.1676, 0.1107, 0.6747], ["O", 0.1869, 0.2415, 0.916], ["Ga", 0.0196, 0.9491, 0.5348], ["O", 0.4311, 0.4362, 0.5513], ["O", 0.8827, 0.3759, 0.4446], ["O", 0.5341, 0.0508, 0.471], ["O", 0.4996, 0.2044, 0.9529], ["Ga", 0.5388, 0.766, 0.8095], ["O", 0.048, 0.4855, 0.7179], ["O", 0.242, 0.6039, 0.5567], ["O", 0.3847, 0.8773, 0.4438], ["O", 0.0711, 0.9174, 0.8082], ["O", 0.719, 0.8496, 0.6757], ["O", 0.8068, 0.1217, 0.6539], ["O", 0.6275, 0.6133, 0.9809], ["Ga", 0.021, 0.4848, 0.8539], ["O", 0.4805, 0.2869, 0.6252], ["O", 0.3024, 0.1838, 0.6995], ["O", 0.1989, 0.512, 0.95], ["O", 0.0042, 0.9322, 0.4759], ["O", 0.2647, 0.9783, 0.9501], ["O", 0.5616, 0.027, 0.6338], ["O", 0.5921, 0.2945, 0.5223], ["Ga", 0.5905, 0.4124, 0.642], ["O", 0.7041, 0.8259, 0.5788], ["Ga", 0.1259, 0.9473, 0.7485], ["O", 0.7173, 0.0373, 0.9559], ["O", 0.3939, 0.7758, 0.8383], ["O", 0.6715, 0.4293, 0.5936], ["Ga", 0.303, 0.6245, 0.8551], ["O", 0.2974, 0.9917, 0.8643], ["O", 0.0459, 0.7292, 0.9647], ["O", 0.7634, 0.7846, 0.4805], ["O", 0.1128, 0.1146, 0.9904], ["O", 0.7531, 0.5595, 0.5327], ["O", 0.353, 0.5239, 0.8076], ["O", 0.703, 0.2758, 0.8974], ["Ga", 0.5967, 0.4821, 0.5398], ["Mg", 0.8364, 0.5129, 0.5861], ["Ga", 0.782, 0.413, 0.9105], ["Ga", 0.4119, 0.5546, 0.7565], ["O", 0.3121, 0.5996, 0.7106], ["Ga", 0.888, 0.1175, 0.7509], ["O", 0.4684, 0.7905, 0.6885], ["O", 0.2115, 0.9379, 0.6874], ["O", 0.9174, 0.0465, 0.5645], ["O", 0.4993, 0.0249, 0.7114], ["O", 0.8714, 0.8776, 0.9874], ["Ga", 0.0863, 0.8152, 0.6682], ["O", 0.9063, 0.4057, 0.6455], ["O", 0.207, 0.7321, 0.4718], ["O", 0.4598, 0.1576, 0.7852], ["Ga", 0.8391, 0.2783, 0.6761], ["O", 0.1778, 0.0097, 0.5505], ["O", 0.938, 0.2452, 0.9601], ["O", 0.2857, 0.0819, 0.6199], ["O", 0.4248, 0.5484, 0.8911], ["Mg", 0.1288, 0.4663, 0.5256], ["Mg", 0.4355, 0.1243, 0.8475], ["Mg", 0.314, 0.3838, 0.9128], ["O", 0.2626, 0.3145, 0.4758], ["Ga", 0.5665, 0.6321, 0.9018], ["Ga", 0.9347, 0.06, 0.6204], ["Mg", 0.4314, 0.1355, 0.6571], ["O", 0.1285, 0.1275, 0.4479], ["O", 0.6028, 0.9257, 0.8001], ["Mg", 0.3546, 0.8516, 0.9136], ["O", 0.0518, 0.1752, 0.6388], ["O", 0.1817, 0.7996, 0.6154], ["O", 0.7024, 0.4478, 0.7789], ["Mg", 0.8259, 0.7023, 0.8665], ["O", 0.0505, 0.8016, 0.7314], ["O", 0.0164, 0.7789, 0.5443], ["O", 0.9372, 0.3682, 0.8838], ["Ga", 0.5783, 0.0553, 0.7629], ["Ga", 0.2503, 0.8651, 0.8234], ["O", 0.2086, 0.31, 0.7756], ["Ga", 0.3572, 0.2482, 0.7491], ["O", 0.952, 0.8951, 0.6407], ["Ga", 0.5727, 0.9374, 0.5847], ["Ga", 0.2842, 0.3766, 0.825], ["O", 0.6753, 0.3258, 0.686]]}, "definitions": "The barrier for holes is the channel's valence edge less the insulator's, and that for electrons is the insulator's conduction edge less the channel's. By our own rule, the glass's valence edge passes over one filled level for every 20 anions, which in oxides usually puts it 0.2 to 0.7 eV under the highest, and with nitrogen can put it further. Its conduction edge passes over up to as many empty levels that are spread over fewer than ten atoms.", "notes_on_the_results": {"why_null": "Most of this design's stacks have no gap, so charge can cross their interfaces and pin the line-up. The mean barriers are left null, as are those of each stack with no gap."}, "run_times": ["r²SCAN and HSE06 on the channel's crystal in our DFT code (8 atoms): 26 s on 16 vCPUs (Intel Xeon).", "melt, quench and vibrations of the glass with PET-MAD, 6 runs (120 atoms): 1,311 to 3,586 s each on 4 vCPUs (AMD EPYC, Intel Xeon).", "r²SCAN relaxation of the glass in our DFT code, 6 runs (120 atoms): 123 to 498 s each on 16 vCPUs (AMD EPYC, Intel Xeon).", "levels of the glass in our DFT code, once with HSE06 and twice with dielectric-dependent PBE0, 6 runs (120 atoms): 364 to 600 s each on 16 vCPUs (AMD EPYC).", "melt and quench of the insulator on the channel with PET-MAD, 10 runs (236 atoms): 533 to 1,902 s each on 16 vCPUs (AMD EPYC, Intel Xeon).", "r²SCAN relaxation of the stack in our DFT code, 10 runs (236 atoms): 126 to 363 s each on 16 vCPUs (AMD EPYC, Intel Xeon)."]}